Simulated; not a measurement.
{"title": "HBr breaking the Si–O back bond of (*O)₂SiF₂, on amorphous SiO₂ with 4.1 OH per nm² (after 1 HF), at site 1", "sort": "cleavage of a back bond", "process": "chemical etching, by neutral molecules or atoms in a vacuum, with no ions, light or solvent", "equation": "(*O)₂SiF₂ + HBr(g) → (*O)SiBrF₂ + *OH", "notation": "A star marks an atom that is bound to the rest of the solid, a dot a dangling bond, and (g) one molecule or atom in the gas.", "surface": "amorphous SiO₂ with 4.1 OH per nm². On the reacting Si atom, F took the place of OH. The surface had already been through (*O)₃SiF + HF(g) → (*O)₂SiF₂ + *OH. Each earlier step gave the lowest such product that a search found, whatever its barrier. The values are those of this slab's site 1 alone, and a glass's other sites can differ widely, even with the same formula.", "molecules": ["HBr, hydrogen bromide"], "series": [{"series": "A molecule breaks one of a surface atom's bonds (the proton's relay: none; the surface: amorphous SiO₂ with 4.1 OH per nm²; the site: 1; the bond: to *O (a back bond); the atom's end groups: F₂; the atom's bonds to the solid: 2; the earlier steps: 1 × HF)", "what_changes": "the etchant", "here": "HBr"}, {"series": "A molecule breaks one of a surface atom's bonds (the etchant: HBr; the proton's relay: none; the atom's end groups: F₂; the atom's bonds to the solid: 2; the earlier steps: 1 × HF; the kind of bond: one to the solid)", "what_changes": "the surface and its site", "here": "amorphous SiO₂ with 4.1 OH per nm²; site 1; (*O)₂SiF₂; bond to *O (a back bond)"}, {"series": "A molecule breaks one of a surface atom's bonds (the etchant: HBr; the proton's relay: none; the surface: amorphous SiO₂ with 4.1 OH per nm²; the site: 1; the atom's end groups at first: F; the kind of bond: one to the solid; the earlier steps' gas: HF)", "what_changes": "the number of earlier steps on that atom", "here": "1, (*O)₂SiF₂, bond to *O (a back bond)"}], "method": {"slab": "The slab was cut from a glass that the learned potential PET-MAD-S 1.6 quenched from the melt, and that r²SCAN+rVV10 relaxed to zero stress. Its lower part is held, and the cut bonds there are capped with H or OH. That potential chose which silanols to condense, and annealed the top, and r²SCAN+rVV10 then chose among several forms. For this record DFT relaxed all but the 34 held atoms of the slab's 102 (Si₂₉H₁₂O₅₉F₂), in a periodic cell of 12.05 by 12.04 Å at 91° (1.45 nm²) that is 25 Å high. The cell's sides and the held atoms' places were set beforehand, with our DFT code, another plane-wave PAW code.", "dft": "Plane-wave PAW DFT in VASP 6.6.1, with a cutoff of 500 eV, the Γ point alone, Gaussian smearing of 0.01 eV and a dipole correction. Each gas is one molecule in a box, at the same cutoff. The PAW datasets are VASP's Br_GW, F_GW_new, H_GW, O_GW_new and Si, whose projectors are applied in real space on slabs. Structures were converged on r²SCAN+rVV10's own forces, to 0.03 eV/Å unless a doubt says otherwise, by our optimiser, in which a learned potential only chooses the next point. Each energy is then a single point from a fresh start, with its total moment held at a whole number. Where a closed shell on a slab had orbitals that polarise easily, or a narrow gap, a start with opposed moments was tried too, and a triplet if that won, if the gap was narrow or, in r²SCAN+rVV10, if one atom had filled and empty levels close together. A molecule with a small gap was tried at other total moments. Other methods began from r²SCAN+rVV10's moments, and on a slab kept an open shell's total. The lowest state is given, and that search can miss a lower one. The values in HSE06-D3(BJ), rev-vdW-DF2 and RPBE are such single points on r²SCAN+rVV10's structures, and not those methods' own minima or saddles. RPBE has no dispersion term, so can put a state that dispersion binds, as it does a large adsorbed molecule, far too high. Short launches in RPBE start each run, seed its spins, and print the charges of r²SCAN+rVV10's orbitals, which they then hold still. Their energies and forces, of which VASP can warn, aren't used. HSE06's exact exchange is on VASP's coarser grid (PRECFOCK = Fast), which by an estimate puts about 1% of such cases off by 0.02 to 0.05 eV, or over 10% of a small value.", "search": "Paths were searched with the potential PET-MAD (PET-MAD-S 1.6, learned from r²SCAN without spin), with D3(BJ) added. From 2 choices of reacting atoms it relaxed 226 poses with the bonds half made, tried to climb from 28 of them to saddles, and drove the bonds from 16 other starts, and found 20 paths, repeats included. 7 of the lowest paths were then tried in DFT. The record gives one that runs downhill from the gas if there is one, and otherwise the lowest, preferring those without side reactions. Each saddle has a negative curvature in DFT, and was followed down on both sides. A lower path, or another reaction altogether, may exist. Any barrier between the gas and the path's start wasn't searched for in DFT. Beside those counts, a second search from 36 new starts, with another learned potential, offered DFT two further paths. The lowest product was also sought by a second search, from new starts.", "clusters": "A value “on a cluster” is the slab's in HSE06-D3(BJ), plus the named method's less HSE06-D3(BJ)'s on H5BrF2O2Si2, which is cut from each structure around the reacting atoms, with H on its 4 cut bonds. A gas is its own cluster. Those runs are PySCF's, all-electron and scalar-relativistic (X2C), with density fitting and no counterpoise correction. The functionals are in x2c-TZVPPall with added diffuse functions, and the VV10 and rVV10 terms are evaluated on densities that were converged without them. CCSD(T) is on restricted Hartree–Fock orbitals in x2c-TZVPPall, with a frozen core, and without the empty natural orbitals that MP2 and HSE06 hardly fill. MP2 adds those orbitals and the step to x2c-QZVPPall with diffuse functions, without extrapolating. Whatever the cluster leaves out, such as most of a molecule's binding by dispersion, stays the hybrid's. As a test of the cut, the change from r²SCAN+rVV10 to HSE06-D3(BJ) in the barrier differs by 0.07 eV between cluster and slab, or 5% of that value. In six steps of deposition, ωB97M-V's values on a cluster lay a mean 0.07 eV (6%) from its values on the whole slab in our DFT code, mostly binding more, and 0.19 eV (25%) for one adsorption.", "zero_point_terms": "They are harmonic, from the vibrations of 8 atoms at and around the reacting bonds, with all the others held. DFT's are from central differences of 0.03 Å, which soften the turning of an X–H, so that a free H₂'s or HF's reads up to about 200i cm⁻¹. "}, "known_errors": ["Where 17 saddles from the same search were set against experiments, mostly for small molecules on silicon and metals, r²SCAN+rVV10's energy from the gas was off by 0.38 eV on average (70% of their mean size), and too low in 16. Against seven measured activation energies of eliminations from silanes, halodisilanes and germanes in the gas, r²SCAN+rVV10 with zero-point terms was off by 0.18 eV on average (8%), and missed our mark on the changes between like reactions (0.28 eV off, or about 100% of their mean size). On those molecules ωB97M-V (7%) and CCSD(T) (5%) met our marks. The highest step of one atom's removal didn't predict the measured activation energies of eight whole etches of Si and SiO₂, and missed our mark. Three of those, all by halogens or their atoms, had a stage for which no path to a stable product was found, and the other five were off by 0.8 eV on average (about 80%). These checks, and any counts of repeated searches, are from calculations in our DFT code, another code. The quickest 26 of 28 steps that were searched afresh in both codes had the same sort of outcome, though in one a search found only a part of the path. Their r²SCAN+rVV10 barriers and other energies differed by a mean 0.018 eV (under 2%), and by at most 0.05 eV but for two reaction energies (0.13 and 0.28 eV), whose searches probably found different products. The other 2 weren't compared.", "In a random 44 steps with a whole barrier, a harder search from another seed moved that by a mean 0.04 eV (3%), and lowered no highest saddle by over 0.05 eV, but in two it found only a barrier 0.3 or 0.5 eV (5 or 48%) higher. Of eight with a partial or stray path, it lowered one by 1.05 eV (75% of those barriers' mean). Of 11 with no barrier, it gave a saddle in one. ", "Energies are electronic ones, extrapolated to no smearing, with no zero-point, thermal or entropy terms and no spin–orbit coupling. They hold for this slab and coverage, and the slab's size wasn't varied for this case.", "A surface that earlier steps prepared may not be in its lowest form. "], "doubts": ["This is one patch of 1.5 nm² of one glass, whose sites differ from each other and from other patches'. It has strained small rings, and hollows about 5 Å deep."], "reacting_bonds": {"mechanism_searched": "The reacting Si atom gains Br, and the O atom from which it parts gains H.", "site_and_mechanism": "directly", "bonds_to_form": ["Si74–Br103", "O77–H104"], "bonds_to_break": ["Br103–H104", "Si74–O77"]}, "outcome": "One saddle was found on the path.", "values": [{"quantity": "barrier", "definition": "The energy of the saddle less that of the path's start.", "eV": {"r²SCAN+rVV10": 1.26, "CCSD(T) on a cluster": 1.57, "HSE06-D3(BJ)": 1.37, "rev-vdW-DF2": 1.24, "RPBE": 1.34, "ωB97M-V on a cluster": 1.45}, "agreement": "The slab's 3 methods with dispersion span 0.13 eV, or 10% of r²SCAN+rVV10's value.", "zero_point_term_to_add_eV": {"r²SCAN+rVV10": 0.02}}, {"quantity": "saddle's energy from the gas", "definition": "The energy of the saddle less that of the reactants apart. It's negative where the saddle lies below the gas's level.", "eV": {"r²SCAN+rVV10": 0.86, "CCSD(T) on a cluster": 1.12, "HSE06-D3(BJ)": 0.9, "rev-vdW-DF2": 0.84, "RPBE": 1.34, "ωB97M-V on a cluster": 1.0}, "agreement": "The slab's 3 methods with dispersion agree on the sign, and span 0.06 eV, or 7% of r²SCAN+rVV10's value. RPBE, without dispersion, has the same sign as r²SCAN+rVV10.", "zero_point_term_to_add_eV": {"r²SCAN+rVV10": 0.06}}, {"quantity": "reverse barrier", "definition": "The energy of the saddle less that of the path's end.", "eV": {"r²SCAN+rVV10": 0.81, "CCSD(T) on a cluster": 0.97, "HSE06-D3(BJ)": 0.89, "rev-vdW-DF2": 0.84, "RPBE": 1.22, "ωB97M-V on a cluster": 0.92}, "agreement": "The slab's 3 methods with dispersion span 0.08 eV, or 10% of r²SCAN+rVV10's value.", "zero_point_term_to_add_eV": {"r²SCAN+rVV10": -0.06}}, {"quantity": "adsorption energy", "definition": "The energy of the path's start less that of the reactants apart. It's negative where the gas binds, before it reacts. Only places near the reacting sites were searched.", "eV": {"r²SCAN+rVV10": -0.4, "CCSD(T) on a cluster": -0.45, "HSE06-D3(BJ)": -0.47, "rev-vdW-DF2": -0.4, "RPBE": 0.0, "ωB97M-V on a cluster": -0.45}, "agreement": "The slab's 3 methods with dispersion agree on the sign, and span 0.07 eV, or 17% of r²SCAN+rVV10's value.", "zero_point_term_to_add_eV": {"r²SCAN+rVV10": 0.04}}, {"quantity": "reaction energy", "definition": "The energy of the path's end less that of the reactants apart. It's negative where the step releases energy. The product is the minimum in which this path ends, and may not be the lowest.", "eV": {"r²SCAN+rVV10": 0.05, "CCSD(T) on a cluster": 0.15, "HSE06-D3(BJ)": 0.01, "rev-vdW-DF2": 0.01, "RPBE": 0.12, "ωB97M-V on a cluster": 0.08}, "agreement": "The slab's 3 methods with dispersion agree on the sign, and span 0.04 eV. RPBE, without dispersion, has the same sign as r²SCAN+rVV10.", "zero_point_term_to_add_eV": {"r²SCAN+rVV10": 0.12}}, {"quantity": "reaction energy to the lowest product found", "definition": "The same equation's energy, to the lowest product of a separate search over sites and conformers, which a learned potential proposed and DFT relaxed. No path to that product was calculated. This case's series take this value. Its route or site: directly. In it Si74 is bonded to F101, F100, O78 and Br103; O77 is bonded to H104 and Si69; Br103 is bonded to Si74; H104 is bonded to O77.", "eV": {"r²SCAN+rVV10": -0.05, "HSE06-D3(BJ)": -0.06, "rev-vdW-DF2": -0.07, "RPBE": 0.08}, "agreement": "The slab's 3 methods with dispersion agree on the sign, and span 0.02 eV. RPBE, without dispersion, has the opposite sign to r²SCAN+rVV10."}], "rate_constants": {"about": "log₁₀ of rates in s⁻¹ over one saddle at one site, by harmonic transition-state theory. Each takes its method's energies, and r²SCAN+rVV10's quantum vibrations of the atoms that the zero-point terms cover, with those under 50 cm⁻¹ raised to that. The spread is that of the methods with dispersion. It isn't the whole error, since tunnelling, other paths, anharmonic motion and the other atoms' entropy are left out. None is given where a barrier is too low for the theory, or from a molecule that the method binds by under 3kT. They haven't been checked against measurements, and aren't rates of growth or etching.", "tables": [{"of": "From the gas over the saddle. It's for a free site and an ideal gas at 1 Torr, and holds while adsorbed molecules mostly desorb again. None is given where they would mostly fill the site.", "rates": [{"celsius": 25, "log10_per_second": {"r²SCAN+rVV10": -13.4, "CCSD(T) on a cluster": -17.8, "HSE06-D3(BJ)": -14.1, "rev-vdW-DF2": -13.1, "RPBE": -21.5, "ωB97M-V on a cluster": -15.7}, "spread_in_decades": 4.7}, {"celsius": 250, "log10_per_second": {"r²SCAN+rVV10": -6.8, "CCSD(T) on a cluster": -9.3, "HSE06-D3(BJ)": -7.2, "rev-vdW-DF2": -6.6, "RPBE": -11.4, "ωB97M-V on a cluster": -8.1}, "spread_in_decades": 2.7}, {"celsius": 600, "log10_per_second": {"r²SCAN+rVV10": -3.2, "CCSD(T) on a cluster": -4.7, "HSE06-D3(BJ)": -3.4, "rev-vdW-DF2": -3.1, "RPBE": -6.0, "ωB97M-V on a cluster": -4.0}, "spread_in_decades": 1.6}]}, {"of": "From the path's start over the saddle. The molecule can desorb instead, so this doesn't rank gases by how readily they react.", "rates": [{"celsius": 25, "log10_per_second": {"r²SCAN+rVV10": -9.7, "CCSD(T) on a cluster": -14.9, "HSE06-D3(BJ)": -11.5, "rev-vdW-DF2": -9.3, "RPBE": null, "ωB97M-V on a cluster": -12.9}, "spread_in_decades": 5.6}, {"celsius": 250, "log10_per_second": {"r²SCAN+rVV10": -0.5, "CCSD(T) on a cluster": -3.4, "HSE06-D3(BJ)": -1.5, "rev-vdW-DF2": -0.3, "RPBE": null, "ωB97M-V on a cluster": -2.3}, "spread_in_decades": 3.1}, {"celsius": 600, "log10_per_second": {"r²SCAN+rVV10": 4.4, "CCSD(T) on a cluster": 2.6, "HSE06-D3(BJ)": 3.8, "rev-vdW-DF2": 4.5, "RPBE": null, "ωB97M-V on a cluster": 3.3}, "spread_in_decades": 1.9}]}, {"of": "Backwards from the path's end over the saddle.", "rates": [{"celsius": 25, "log10_per_second": {"r²SCAN+rVV10": -0.6, "CCSD(T) on a cluster": -3.4, "HSE06-D3(BJ)": -1.9, "rev-vdW-DF2": -1.1, "RPBE": -7.5, "ωB97M-V on a cluster": -2.4}, "spread_in_decades": 2.8}, {"celsius": 250, "log10_per_second": {"r²SCAN+rVV10": 4.7, "CCSD(T) on a cluster": 3.1, "HSE06-D3(BJ)": 4.0, "rev-vdW-DF2": 4.4, "RPBE": 0.8, "ωB97M-V on a cluster": 3.7}, "spread_in_decades": 1.6}, {"celsius": 600, "log10_per_second": {"r²SCAN+rVV10": 7.5, "CCSD(T) on a cluster": 6.6, "HSE06-D3(BJ)": 7.1, "rev-vdW-DF2": 7.4, "RPBE": 5.2, "ωB97M-V on a cluster": 6.9}, "spread_in_decades": 0.9}]}]}, "states": {"about": "All of these are r²SCAN+rVV10's, unless a key names another method. An atom's number is its place in the cell, and a bonded neighbour is any atom within about 1.3 times the sum of the covalent radii, which at a saddle can be a mere contact. Energies count from the surface before the step, with any arriving gas far away. An imaginary wavenumber is from DFT's curvature along a direction that the optimiser's model gave, so its size is roughly a lower limit. Stiff vibrations are the harmonic ones above 1300 cm⁻¹, of the atoms around the reacting bonds alone. A slab's gap and edges are those of the whole thin slab at its k-points, surface states and underside included, so they aren't the material's own. Where a molecule has no bound empty level, its LUMO is a state of its box. The dipole is the whole cell's, and is positive where its positive end is on top. Bader's charges are from VASP's smooth valence density, in basins that critic2 found, and in tests lay up to 0.23 e from those of our DFT code (about 6% of Si's, and 10% of H's). ", "in_order": [{"state": "the surface before the step", "is": "a minimum", "lengths_Å": {"Si74–O77": 1.61}, "bonded_neighbours_Å": {"Si74": "F100 1.57, F101 1.58, O78 1.60, O77 1.61", "O77": "Si74 1.61, Si69 1.62"}, "bader_charges_e": {"Si74": 3.27, "O77": -1.62}, "gap_eV": {"r²SCAN+rVV10": 6.33, "HSE06-D3(BJ)": 7.42}, "band_edges_from_the_vacuum_eV": {"r²SCAN+rVV10": {"highest_filled": -8.03, "lowest_empty": -1.7}, "HSE06-D3(BJ)": {"highest_filled": -8.96, "lowest_empty": -1.54}}, "dipole_e_Å": -0.29, "angles_deg": {"Si74–O77–Si69": 133}}, {"state": "the arriving gas", "is": "a molecule of HBr", "lengths_Å": {"Br103–H104": 1.42}, "stiff_vibrations_per_cm": [2650], "bonded_neighbours_Å": {"Br103": "H104 1.42", "H104": "Br103 1.42"}, "bader_charges_e": {"Br103": -0.13, "H104": 0.13}, "homo_lumo_gap_eV": {"r²SCAN+rVV10": 6.77, "HSE06-D3(BJ)": 7.31}}, {"state": "the path's start", "is": "a minimum", "energy_eV": -0.4, "lengths_Å": {"Si74–Br103": 4.49, "O77–H104": 3.18, "Br103–H104": 1.45, "Si74–O77": 1.61}, "stiff_vibrations_per_cm": [2276], "bonded_neighbours_Å": {"Si74": "F100 1.57, F101 1.58, O78 1.59, O77 1.61", "O77": "Si74 1.61, Si69 1.62", "Br103": "H104 1.45", "H104": "Br103 1.45"}, "bader_charges_e": {"Si74": 3.28, "O77": -1.62, "Br103": -0.26, "H104": 0.24, "sum over the atoms from the gas": -0.02}, "gap_eV": {"r²SCAN+rVV10": 5.39, "HSE06-D3(BJ)": 6.15}, "dipole_e_Å": -0.48}, {"state": "the saddle", "is": "a saddle", "energy_eV": 0.86, "lengths_Å": {"Si74–Br103": 2.76, "O77–H104": 1.08, "Br103–H104": 1.9, "Si74–O77": 1.74}, "angles_deg": {"H104–Br103–Si74": 52, "O77–Si74–Br103": 72, "Br103–H104–O77": 136, "Si74–O77–H104": 99}, "stiff_vibrations_per_cm": [2106], "bonded_neighbours_Å": {"Si74": "F100 1.57, F101 1.58, O78 1.63, O77 1.74, Br103 2.76", "O77": "H104 1.08, Si69 1.71, Si74 1.74", "Br103": "Si74 2.76", "H104": "O77 1.08"}, "bader_charges_e": {"Si74": 3.22, "O77": -1.56, "Br103": -0.63, "H104": 0.62, "sum over the atoms from the gas": -0.01}, "gap_eV": {"r²SCAN+rVV10": 5.16, "HSE06-D3(BJ)": 5.9}, "dipole_e_Å": -0.52}, {"state": "the path's end", "is": "a minimum", "energy_eV": 0.05, "lengths_Å": {"Si74–Br103": 2.18, "O77–H104": 0.97, "Br103–H104": 4.25, "Si74–O77": 3.43}, "stiff_vibrations_per_cm": [3589], "bonded_neighbours_Å": {"Si74": "F100 1.57, F101 1.58, O78 1.60, Br103 2.18", "O77": "H104 0.97, Si69 1.61", "Br103": "Si74 2.18", "H104": "O77 0.97"}, "bader_charges_e": {"Si74": 3.16, "O77": -1.5, "Br103": -0.68, "H104": 0.69, "sum over the atoms from the gas": 0.01}, "gap_eV": {"r²SCAN+rVV10": 6.4, "HSE06-D3(BJ)": 7.47}, "dipole_e_Å": -0.34}]}, "structures": {"about": "Positions in Å of the reacting groups and the atoms that hold them, with the vacuum along +z. The minima and saddles are r²SCAN+rVV10's. The slab is periodic in its plane, so two bonded atoms may be printed a cell apart.", "the path's start": "Si69 6.33 -1.02 14.38; Si74 8.05 0.65 16.12; O77 6.92 0.35 15.02; O78 9.52 0.28 15.63; F100 7.75 -0.12 17.46; F101 7.98 2.19 16.48; Br103 4.16 2.66 15.13; H104 5.22 2.89 14.16", "the saddle": "Si69 6.30 -1.00 14.38; Si74 8.09 0.88 16.11; O77 6.74 0.50 15.08; O78 9.15 -0.05 15.28; F100 7.93 0.17 17.50; F101 8.87 2.25 16.13; Br103 5.99 2.52 16.83; H104 6.03 1.21 15.45", "the path's end": "Si69 6.28 -0.80 14.40; Si74 9.28 0.41 17.18; O77 6.69 0.66 14.94; O78 9.57 0.19 15.62; F100 8.03 -0.43 17.61; F101 10.52 -0.10 18.01; Br103 8.97 2.50 17.75; H104 6.56 1.46 14.40"}, "run_times": ["search for the lowest product with the learned potential PET-MAD and D3(BJ), 2 runs (102 to 104 atoms): 700 to 1,037 s each on 16 vCPUs (AMD EPYC).", "relaxations with the learned potential PET-MAD and D3(BJ) (102 atoms): 377 s on 8 vCPUs (AMD EPYC).", "search for the step's paths with the learned potential PET-MAD and D3(BJ) (104 atoms): 5,733 s on 16 vCPUs (AMD EPYC).", "starts for a second search with the learned potential PET-MAD and D3(BJ) (104 atoms): 682 s on 8 vCPUs (AMD EPYC).", "searches for saddles and their ends with a learned potential, and not DFT (104 atoms): 87 s on one shared H100.", "single points on a second search's paths with the learned potential PET-MAD and D3(BJ) (104 atoms): 89 s on 4 vCPUs (AMD EPYC).", "first guesses at the step's saddles with the learned potential PET-MAD and D3(BJ) (104 atoms): 500 s on 16 vCPUs (AMD EPYC).", "relaxations with a learned potential, and not DFT (104 atoms): 65 s on one shared H100.", "checks of the proposed structures with the learned potential PET-MAD and D3(BJ) (104 atoms): 27 s on 8 vCPUs (AMD EPYC).", "single points of a molecule or a capped cluster in HSE06-D3(BJ), ωB97M-V, r²SCAN+rVV10, in a triple-zeta basis, in PySCF, 5 runs (2 to 12 atoms): 10 to 86 s each on 8 vCPUs (AMD EPYC, Intel Xeon).", "CCSD(T) of a molecule or a capped cluster in a triple-zeta basis, with MP2 in a quadruple-zeta one, in PySCF, 2 runs (2 to 10 atoms): 9 to 88 s each on 8 vCPUs (AMD EPYC, Intel Xeon).", "CCSD(T) of a molecule or a capped cluster in a triple-zeta basis, with MP2 in a quadruple-zeta one, in PySCF, 3 runs (12 atoms): 329 to 386 s each on 16 vCPUs (AMD EPYC)."]}